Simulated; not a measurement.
{"step": "CH3OH* → CH3* + OH*", "covered_by": "(EtCp)*, 3 in the cell, or 1.7 a nm²", "abbreviations": {"EtCp": "ethylcyclopentadienyl, C7H9"}, "face": "Rh(211)", "about": "Part of a network of reactions for the thermal atomic layer deposition of Rh on itself. The slab was cut from the crystal at rev-vdW-DF2's lattice (a = 3.811 Å), and is 8.4 Å thick, with its lowest 50% of atoms held. It has (111) terraces three atoms wide, between (100) steps. In rev-vdW-DF2's tests of this slab with Cl, CO and an adatom, a finer k-mesh than the energies' moved an energy of adsorption by up to 0.02 eV (1.3%), a wider cell (where the site was the same) by 0.006 eV (0.4%), and more held layers by 0.03 eV (1.7%), where the percentages are of those energies' mean size. The clean slab has no moment in rev-vdW-DF2, but r²SCAN+rVV10 has a magnetic state that is 2 meV an atom lower, which isn't used.", "method": "Plane-wave PAW DFT in our DFT code. rev-vdW-DF2 made the structures and vibrations, from starts that learned potentials proposed, and r²SCAN+rVV10, optB88-vdW and RPBE are single points on those structures. optB88-vdW is close kin to rev-vdW-DF2, so their agreement shows little. RPBE has no dispersion, so it binds large fragments too weakly, to the slab and to each other. A star marks what is adsorbed. Energies are electronic, with no zero-point energy unless they say so. PET-MAD ran with D3 dispersion. The slab is Rh120, with its lowest 60 atoms held, in a cell of 1.78 nm² by 27.5 Å, with a dipole correction. Its k-mesh is 2×2 shifted for structures and 2×2 shifted for energies, which are extrapolated from a Gaussian smearing of 0.2 eV. Each energy had a search for lower electronic states. rev-vdW-DF2's also tested for a magnet, and the other methods have spin only where it found one. In a bond or a structure the slab's atoms are marked (s) and the layer's (l), and z is from the slab's highest atom under the layer alone. Atoms count as bonded within 1.22 times the sum of their covalent radii plus 0.1 Å, and hollows of different stacking aren't told apart. Wavenumbers are with the slab held still, so by the reduced mass the stretch of a bond to one of its atoms is too low, by up to about half where that atom is much the lighter. The layer is held still too, so the stretch of a heavy atom's bond to one of its light atoms can be several times too low. The layer's copies are spectators, and whatever the equation names is added to them. Every structure has that same count, which stay whole on the slab but are arranged anew, and its energy is taken against the layer alone, as its own search arranged it, which needn't be the lowest way. What is added can squeeze the spectators into the rest of a small cell, which can cost more than on a wide face at this coverage. Only a metal atom that is added, bare or in a complex, may bond to spectators, and not if one of its ligands is their like. Any other bond to one counts as another species, and so as another step. Whether such a layer would form, or last at a process's temperature, isn't tested here. Each reactant and product is at its lowest found, in a cell of its own with the whole layer.", "the_layer_alone_in_rev-vdW-DF2": {"copies_by_their_bonds": {"C to 1 Rh (×5)": 3}}, "search": "The learned potential PET-MAD began 18 scans and 40 guesses with the bonds half made, tried tops in 112 further arrangements of the spectators, and refined the lowest. DFT tried 3 of its lowest paths, and a lower one may exist. Moves between sites, of the spectators too, are taken to be faster than the step.", "known_errors": ["Against 15 barriers of small molecules on Ru, Rh, Ir and NiAl, derived from measurements (three are those of functionals that match molecular beams, one of them RPBE), the mean absolute error was 0.41 eV (46% of the mean size) in rev-vdW-DF2, 0.50 (55%) in r²SCAN+rVV10, 0.35 (39%) in optB88-vdW and 0.16 (18%) in RPBE. On average rev-vdW-DF2 put the 7 from the gas 0.56 eV (77%) too low, the 5 splittings on the surface 0.29 eV (31%) too low and the 3 recombinations 0.28 eV (22%) too high. In rev-vdW-DF2, 29 differences between them of over 0.2 eV (0.87 on average) were 58% off, and 86% had the right sign. So rev-vdW-DF2 missed our pass mark (0.2 eV and 25%, with differences under 50% off and 85% right in sign). RPBE met it. Trends between faces are barely tested. No measured case had a halogen, a precursor or a large ligand, or was on Mo or a silicide.", "That check is of clean faces. Among spectators only two values were checked, water's binding among O on Ru and CO's barrier to burning among O on Rh (with 0.44 of a layer, against the measured 0.5), and the mean absolute error was 0.18 eV (20% of the mean size) in rev-vdW-DF2, 0.33 (37%) in r²SCAN+rVV10, 0.18 (21%) in optB88-vdW and 0.27 (30%) in RPBE. These are too few for a pass.", "A lower arrangement may exist. A fragment that is no step's reactant has seldom had such a start.", "Of 161 random states and tops on covered faces, a search twice as long from another seed found one lower by over 0.1 eV for 29 (18%), by 1.12 eV at most, and only a higher one for 25. It found one for 1 of the 2 that had none.", "In 14 random cases with no spin in the narrower cells, VASP's r²SCAN+rVV10 gave the saddles' heights over their two ends within 0.008 eV of this program's on average (1.0% of their mean size), and 0.04 eV at worst."], "outcome": "The top is a saddle that was converged on DFT's forces, with a negative curvature along its mode. DFT relaxations from its two sides gave the structures before and after it. Those could stop at 0.05 eV/Å, so either may be a shelf and no true minimum.", "top_above_the_reactants_eV": {"covered": {"rev-vdW-DF2": 1.53, "r²SCAN+rVV10": 1.64, "optB88-vdW": 1.49, "RPBE": 1.71, "range": "0.22 eV, 14% of their mean size (0.15 eV without RPBE)"}, "clean": {"rev-vdW-DF2": 1.37, "r²SCAN+rVV10": 1.45, "optB88-vdW": 1.34, "RPBE": 1.6}}, "top_above_the_free_molecule_eV": {"covered": {"rev-vdW-DF2": 0.77, "r²SCAN+rVV10": 0.73, "optB88-vdW": 0.68, "RPBE": 1.69, "range": "1.01 eV, 104% of their mean size (0.09 eV without RPBE)", "signs": "agree"}, "clean": {"rev-vdW-DF2": 0.55, "r²SCAN+rVV10": 0.47, "optB88-vdW": 0.48, "RPBE": 1.39}}, "top_above_the_products_eV": {"covered": {"rev-vdW-DF2": 2.44, "r²SCAN+rVV10": 2.73, "optB88-vdW": 2.36, "RPBE": 2.61, "range": "0.37 eV, 15% of their mean size (0.37 eV without RPBE)"}, "clean": {"rev-vdW-DF2": 2.27, "r²SCAN+rVV10": 2.5, "optB88-vdW": 2.19, "RPBE": 2.39}}, "reaction_energy_eV": {"covered": {"rev-vdW-DF2": -0.92, "r²SCAN+rVV10": -1.09, "optB88-vdW": -0.86, "RPBE": -0.89, "range": "0.23 eV, 24% of their mean size (0.23 eV without RPBE)", "signs": "agree"}, "clean": {"rev-vdW-DF2": -0.9, "r²SCAN+rVV10": -1.05, "optB88-vdW": -0.85, "RPBE": -0.79}}, "rise_of_the_top_from_the_clean_face_eV": {"rev-vdW-DF2": 0.22, "r²SCAN+rVV10": 0.26, "optB88-vdW": 0.19, "RPBE": 0.29, "range": "0.10 eV, 42% of their mean size (0.07 eV without RPBE)", "signs": "agree"}, "rates": {"about": "By transition-state theory, at kT/h over the highest in free energy of the top and the two sides, with no tunnelling, diffusion or count of equivalent paths. Where two fragments meet, a constant is per site, and is to be multiplied by both coverages. The adsorbate's atoms vibrate harmonically on a rigid slab, with imaginary modes and those under 50 cm⁻¹ raised to that, which understates the entropy of what is loosely bound. They leave out the layer's own vibrations and the entropy of its arrangements.", "°C": [200, 300, 400], "forward": {"rev-vdW-DF2_zero_point_change_to_the_top_eV": -0.12, "rev-vdW-DF2_prefactor_over_the_top_at_300_°C_per_s": "2.8e+12", "log10_rate_constant_per_s": {"rev-vdW-DF2": [-2.6, 0.1, 2.0], "r²SCAN+rVV10": [-3.8, -0.9, 1.2], "optB88-vdW": [-2.3, 0.4, 2.3], "RPBE": [-4.6, -1.6, 0.6], "range": [2.3, 2.0, 1.7], "range_without_RPBE": [1.5, 1.3, 1.1]}}, "backward": {"rev-vdW-DF2_zero_point_change_to_the_top_eV": 0.01, "rev-vdW-DF2_prefactor_over_the_top_at_300_°C_per_s": "9.1e+12", "log10_rate_constant_per_s": {"rev-vdW-DF2": [-13.2, -8.6, -5.4], "r²SCAN+rVV10": [-16.2, -11.1, -7.5], "optB88-vdW": [-12.3, -7.8, -4.7], "RPBE": [-15.0, -10.0, -6.6], "range": [3.9, 3.3, 2.8], "range_without_RPBE": [3.9, 3.3, 2.8]}}, "from_the_gas": {"about": "Of an ideal gas that is trapped at every collision, and then either leaves or takes this step, on 15 sites a nm². It assumes a free way to where the path begins, which may be a ready hole in the layer, so the real chance may be orders of magnitude lower.", "collisions_per_site_and_s_at_10_Pa": [14000.0, 13000.0, 12000.0], "log10_chance_per_collision_if_the_way_in_is_free": {"rev-vdW-DF2": [-11.1, -9.6, -8.6], "r²SCAN+rVV10": [-10.7, -9.3, -8.3], "optB88-vdW": [-10.1, -8.8, -7.9], "RPBE": [-20.9, -17.7, -15.4], "range": [10.8, 8.9, 7.5], "range_without_RPBE": [1.0, 0.8, 0.7]}}}, "in_rev-vdW-DF2": {"apart": {"CH3OH*": "O to 1 Rh", "CH3*": "C to 2 Rh; H to 1 Rh", "OH*": "O to 2 Rh"}, "along_the_path": {"before": {"eV_against_the_top_on_the_structures_mesh": -1.43, "parting_C1–O5_Å": 1.45, "bonded": "O to 1 Rh"}, "top": {"eV_against_the_top_on_the_structures_mesh": 0.0, "parting_C1–O5_Å": 2.08, "bonded": "O to 1 Rh"}, "after": {"eV_against_the_top_on_the_structures_mesh": -1.35, "parting_C1–O5_Å": 3.5, "bonded": "C to 1 Rh; O to 1 Rh"}}, "at_the_top": {"bonds_to_the_slab_Å": {"O5–Rh(s)": [2.06]}, "own_bonds_Å": {"C1–H2": 1.09, "C1–H3": 1.09, "C1–H4": 1.09, "O5–H6": 0.98}, "bader_charge_e": -0.24, "bader_charges_e": {"C1": -0.04, "H2": 0.04, "H3": 0.09, "H4": 0.08, "O5": -0.93, "H6": 0.52}, "work_function_eV": {"the_layer_alone": 3.95, "with_it": 3.92}, "wavenumbers_cm-1": "539i 85 119 130 202 250 347 525 693 752 811 879 1299 1336 2926 3118 3132 3584", "to_the_nearest_spectators_Å": ["H2–H(l) 2.16", "H4–H(l) 2.60", "O5–H(l) 2.90"], "structure_Å": "C1 0.00 0.00 1.42; H2 0.53 0.06 2.37; H3 -0.14 -0.97 0.94; H4 -0.26 0.93 0.92; O5 -2.03 0.00 1.84; H6 -2.13 -0.89 2.23; Rh(s) -2.98 -0.07 0.00; H(l) 2.52 -0.79 2.18; H(l) -0.43 3.43 1.61; H(l) -2.74 2.71 2.58"}}, "notes": ["Some of the clean face's values are from a cell of another width."], "run_times": ["a search for a fragment's layers with the learned potential PET-MAD (280 atoms): 9,642 s on 16 vCPUs (AMD EPYC).", "anneals by molecular dynamics, and relaxations with a learned potential, and not DFT (168 atoms): 119 s on one shared H100.", "relaxations with a learned potential, and not DFT (168 atoms): 2 s on one shared H100.", "rev-vdW-DF2 relaxation of a slab in our DFT code, 4 runs (168 atoms): 383 to 603 s each on 16 vCPUs (AMD EPYC).", "rev-vdW-DF2 single point on a slab in our DFT code, with a search for lower electronic states, 4 runs (168 to 174 atoms): 371 to 2,354 s each on 16 vCPUs (AMD EPYC, Intel Xeon).", "a search for a fragment's poses with the learned potential PET-MAD (126 atoms): 472 s on 16 vCPUs (AMD EPYC).", "a search for a step's saddles with the learned potential PET-MAD, 2 runs (126 to 174 atoms): 2,398 to 5,041 s each on 16 vCPUs (AMD EPYC).", "a search for a fragment's poses among spectators with the learned potential PET-MAD (174 atoms): 979 s on 16 vCPUs (AMD EPYC).", "rev-vdW-DF2 search for a saddle and its ends in our DFT code, with the learned potential PET-MAD choosing the steps (174 atoms): 12,132 s on 16 vCPUs (Intel Xeon).", "r²SCAN+rVV10 single point on a slab in our DFT code, with a search for lower electronic states, 2 runs (168 to 174 atoms): 346 to 414 s each on 16 vCPUs (AMD EPYC, Intel Xeon).", "optB88-vdW single point on a slab in our DFT code, with a search for lower electronic states, 2 runs (168 to 174 atoms): 160 to 400 s each on 16 vCPUs (AMD EPYC, Intel Xeon).", "RPBE single point on a slab in our DFT code, with a search for lower electronic states, 2 runs (168 to 174 atoms): 89 to 381 s each on 16 vCPUs (AMD EPYC, Intel Xeon).", "rev-vdW-DF2 force constants of an adsorbate by finite differences in our DFT code (174 atoms): 6,077 s on 16 vCPUs (Intel Xeon)."]}